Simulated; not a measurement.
{"formula": "TiW2B2", "space_group": "P4/mbm", "property": "plasma frequency and Fermi velocity", "method": {"name": "r²SCAN", "program": "The DFT code and BoltzTraP2 26.3.1", "known_error": "In our tests on 28 metals, its plasma frequencies missed the measured ones by 13% in the median and were mostly too high, most of all in the magnets Fe and FeSn, at 1.7 and 2.6 times the measured."}, "notes": ["BoltzTraP2 interpolated the bands from 441 irreducible k-points. The sums over the Fermi surface are at 300 K, without spin–orbit coupling. The plasma frequency is Drude's, unscreened. All electrons are taken to have one mean free path λ, which isn't calculated. Correlations that make electrons heavier are left out."], "values": {"plasma_frequency_eV": 3.61, "rms_fermi_velocity_1e5_m_per_s": 5.53, "resistivity_times_mean_free_path_1e-16_ohm_m2": 21.6, "lowest_plasma_frequency_eV": 3.4, "highest_plasma_frequency_eV": 3.99, "resistivity_times_mean_free_path_along_best_axis_1e-16_ohm_m2": 18.6, "resistivity_times_mean_free_path_along_worst_axis_1e-16_ohm_m2": 23.5}, "structure": {"cell": {"a": 5.971, "c": 3.155}, "sites": [["Ti", "2a", 0, 0, 0], ["W", "4h", 0.176, 0.676, 0.5], ["B", "4g", 0.3879, 0.8879, 0]], "relaxed_in": "r²SCAN", "starting_structure": "a calculated one from the Alexandria database"}, "ground_state": {"method": "r²SCAN", "program": "dft", "energy_above_hull_meV_per_atom": 67, "magnetic_order": "none"}, "notes_on_the_results": {"notes": ["The plasma frequency is 3.40 eV in the ab plane and 3.99 along c, with a root mean square of 3.61. On their own k-mesh, these sums have 0.18 states per eV and atom at the Fermi level.", "The resistivity times λ is 23.5 × 10⁻¹⁶ Ω m² in the ab plane and 18.6 along c, with a harmonic mean of 21.6."]}, "run_times": {"this_property": ["r²SCAN single point with band energies (10 atoms, 400 k-points, bands at 80 k-points): 13 s on 4 vCPUs (Intel Xeon).", "r²SCAN single point with band energies, 4 runs (10 atoms, 400 k-points): from 6 s (bands at 190 k-points) to 11 s (bands at 320 k-points) on 16 vCPUs, summing to 31 s.", "BoltzTraP2, band interpolation and Boltzmann transport, 3 runs (10 atoms, 5 bands): from 5 s (190 irreducible k-points) to 6 s (80 irreducible k-points) on 4 vCPUs (AMD EPYC), summing to 16 s.", "Together these used 10 vCPU-minutes."]}}